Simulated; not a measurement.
{"formula": "LaAuOSe", "space_group": "Cmme", "property": "band gap under pressure", "method": {"name": "r²SCAN, from cells of slightly less and more volume with the shape and atoms relaxed, at 0 K", "program": "dft", "known_error": "In our tests of r²SCAN on nine mostly stiff crystals without moments, the gap's dE/d ln V was on average 1.0 eV from the measured one and its dE/dP 7 meV per GPa, though a soft crystal's error per GPa can be many times that."}, "notes": ["The slopes leave out spin–orbit coupling, which can change them.", "The remaining notes are on the crystal's structure and ground state.", "In our tests on compounds of Rh, Ir, Pd, Pt or Au with oxygen or a halogen, the gap in r²SCAN was typically 30 to 50% narrower than HSE06's, which may itself be too wide."], "values": {"gap_slope_with_pressure_meV_per_GPa": -18.2, "gap_slope_with_log_volume_eV": 1.41, "least_direct_gap_slope_with_log_volume_eV": 1.87, "hydrostatic_bulk_modulus_GPa": 77.3}, "structure": {"cell": {"a": 5.89, "b": 5.915, "c": 9.538}, "sites": [["La", "4g", 0, 0.25, 0.3747], ["Au", "4e", 0.25, 0.25, 0], ["O", "4b", 0.25, 0, 0.5], ["Se", "4g", 0, 0.25, 0.7895]], "relaxed_in": "r²SCAN", "starting_structure": "a calculated one from the Open Quantum Materials Database"}, "ground_state": {"method": "r²SCAN", "program": "dft", "energy_above_hull_meV_per_atom": 0, "band_gap_eV": 1.14, "band_gap_with_spin_orbit_eV": 1.05, "magnetic_order": "none"}, "notes_on_the_results": {"notes": ["With 2% less and more volume (steps of 0.02 in ln V), and the shape and atoms relaxed, the pressure changes by +1.62 and −1.48 GPa, which is a bulk modulus of 77.3 GPa. Each 1% of volume changes a by 0.22%, b by 0.32% and c by 0.46%.", "The r²SCAN gap changes by −29 meV when squeezed and by +27 meV when stretched, so dE/d ln V is 1.41 eV and dE/dP is −18.2 meV per GPa.", "The least direct gap changes by −38 meV when squeezed and by +37 meV when stretched, so its dE/d ln V is 1.87 eV and its dE/dP is −24.2 meV per GPa."]}, "run_times": {"this_property": ["r²SCAN relaxation in a fixed cell, 8 runs (8 atoms, 256 k-points): from 8 s (2 steps) to 14 s (3 steps) on 16 vCPUs (AMD EPYC), summing to 94 s.", "r²SCAN single point with band energies, 3 runs (8 atoms, 64 k-points, bands at 43 k-points): 10 s each on 4 vCPUs (AMD EPYC), summing to 30 s.", "Together these used 27 vCPU-minutes."]}}